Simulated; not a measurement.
{"formula": "ZnF2", "space_group": "P4_2/mnm", "property": "a first look at the mean thermal expansion and, from orthorhombic up, each axis's", "method": {"name": "quasi-harmonic phonons in a learned potential, starting from the crystal as relaxed in r²SCAN", "program": "the learned potential PET-MAD", "settings": {"potential": "PET-MAD"}, "run_in": "PET-MAD", "by_quantity": ["bulk modulus: PET-MAD, Reuss's bound at 300 K, on a structure that the potential relaxed and DFT didn't", "Grüneisen parameter: PET-MAD, quasi-harmonic to first order, on a structure that the potential relaxed and DFT didn't, at 300 K", "heat capacity: PET-MAD, quasi-harmonic to first order, at constant pressure, on a structure that the potential relaxed and DFT didn't, at 300 K", "linear thermal expansion: PET-MAD, quasi-harmonic to first order, on a structure that the potential relaxed and DFT didn't, at 300 K; a mean over directions", "mean linear thermal expansion: PET-MAD, quasi-harmonic to first order, on a structure that the potential relaxed and DFT didn't; a mean over directions"], "in_general": "The potential, not DFT, relaxes the crystal, whose phonons are calculated with it pulled and pushed. Grüneisen's relation gives the expansion, at the volume of 0 K. A potential's phonons can change erratically with strain. Which axis expands most is often wrong. The potential gives the forces and stresses. Our own scripts relax the crystal and take its compliance and force constants by finite differences, phonopy interpolates those, and the scripts sum over the modes.", "caveats": ["This first-order formula was chosen here over the full quasi-harmonic one because it matched measured expansions better, and this crystal may have been among those compared."]}, "caution": "Some of these results are doubtful; see the notes after them.", "values": {"mean_linear_thermal_expansion_at_300_K_by_a_learned_potential_in_10⁻⁶/K": 8.7, "mean_linear_thermal_expansion_from_300_to_1000_K_by_a_learned_potential_in_10⁻⁶/K": 10.2, "mean_Grüneisen_parameter_at_300_K_by_a_learned_potential": 0.91, "thermal_pressure_coefficient_at_300_K_by_a_learned_potential_in_MPa/K": 2.83, "Reuss_bulk_modulus_at_300_K_by_a_learned_potential_in_GPa": "106.7 (and 113.2 at 0 K without vibrations)", "heat_capacity_at_constant_pressure_at_300_K_by_a_learned_potential_in_J/(K·mol_of_atoms)": 21.9, "thermal_expansion_along_a_at_300_K_by_a_learned_potential_in_10⁻⁶/K": 13.3, "thermal_expansion_along_b_at_300_K_by_a_learned_potential_in_10⁻⁶/K": 13.3, "thermal_expansion_along_c_at_300_K_by_a_learned_potential_in_10⁻⁶/K": -0.5}, "structure": {"cell": {"a": 4.704, "c": 3.126}, "sites": [["Zn", "2a", 0, 0, 0], ["F", "4f", 0.3032, 0.3032, 0]], "relaxed_in": "r²SCAN", "starting_structure": "a measured one from the Crystallography Open Database"}, "notes_on_the_results": {"notes": ["Thermal expansion, quasi-harmonic to first order, in the learned potential PET-MAD, which learned r²SCAN. The potential itself relaxed the crystal, to 11.53 Å³ per atom, and every value here is for that structure, which DFT didn't relax. The phonons are on a dense mesh, with the crystal pulled and pushed a little. The axes are those of its cell in P4_2/mnm, with a = 4.70 and c = 3.13 Å. The values along them are very unsure: the length of our pulls alone can part two equivalent directions by 10 × 10⁻⁶/K, as it did when hcp Zr was treated as orthorhombic. It leaves out electrons, spins, defects, melting and other changes of phase, and any anharmonicity beyond the modes' shift with strain.", "At 300 K the mean linear coefficient is 8.7 × 10⁻⁶/K: 13.3 across c and −0.5 along c. The mean coefficient is 2.0 at 100 K, 6.6 at 200 K, 9.6 at 400 K, 10.1 at 500 K, 10.5 at 700 K and 10.8 at 1000 K, and averages 10.2 from 300 to 1000 K. The modes and the stiffness are kept as at 0 K, so a real crystal's coefficient usually rises further when hot.", "At 300 K the coefficient is the mean Grüneisen parameter, 0.91, times the heat capacity, 3.10 J/(K cm³), over three times the bulk modulus, 108.9 GPa by Reuss's bound, all at the volume that zero-point motion gives at 0 K. The first two multiply to the thermal pressure coefficient, by which the pressure rises at fixed volume: 2.83 MPa/K.", "The lowest third of the modes, at 122 cm⁻¹ on average and with 50% of their kinetic energy on F, have a Grüneisen parameter of −0.20, and add −0.7 × 10⁻⁶/K to the mean coefficient. For the middle third (236 cm⁻¹, 61% on F) those are 1.24 and 4.1, and for the highest (398 cm⁻¹, 89% on F) 1.97 and 5.3.", "If the cell were held, the thermal pressure would grow by 2.93 across c and 2.33 along c, in MPa/K. The compliances that turn that into strain, at the volume of 0 K, are S₁₁ + S₁₂ = 7.20, S₁₃ = −3.35 and S₃₃ = 8.19 per TPa.", "Zero-point motion changes the static crystal's volume by +0.84%, and warming to 300 K by a further +0.38%. That takes the bulk modulus from the static crystal's 113.2 GPa to 106.7. The heat capacity at 300 K is 21.7 J/(K·mol of atoms) at constant volume, and 21.9 at constant pressure."], "on_the_method": {"caveats": ["The phonons are on a dense mesh, with the crystal pulled and pushed a little. The axes are those of its cell in P4_2/mnm, with a = 4.70 and c = 3.13 Å. The values along them are very unsure: the length of our pulls alone can part two equivalent directions by 10 × 10⁻⁶/K, as it did when hcp Zr was treated as orthorhombic. It leaves out electrons, spins, defects, melting and other changes of phase, and any anharmonicity beyond the modes' shift with strain."]}}, "run_times": {"this_calculation": ["The learned potential PET-MAD, relaxation (6 atoms): 28 s on 4 vCPUs (AMD EPYC).", "The learned potential PET-MAD, relaxation, and quasi-harmonic phonons in supercells (6-atom unit cell): 1.8 min on 4 vCPUs (AMD EPYC).", "Together these used 9.1 vCPU-minutes."]}}